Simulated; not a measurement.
{"subject": "A step of wet etching: the Ge–Si bond of GeH₂(OH)–SiH₃, attacked in water by water, with 3 further water molecules", "context": "The cluster is a free molecule that stands for one site of SiGe, with no lattice to hold it. The etchant is met in rinses and every aqueous bath. Clusters and etchants are crossed systematically, so this needn't be a workable etch, and one step's rate isn't a film's etch rate.", "cluster_smiles": "[OH][GeH2:1][SiH3:2]", "etchant_smiles": "[OH2:3]", "numbered_atoms": "1 is the centre, 2 leaves it, and 3 or an atom like it attacks. Protons on N, O, S and halogens are free to move, so the names are of the starting forms.", "total_charge": 0, "method": {"search": "A learned potential (OrbMol-v2), with a correction for the solvent that we fitted to DFT, searched at random for the complexes, intermediates and saddles, with protons passing directly or by way of the other molecules. It kept only paths on which the named etchant breaks the named bond, though a water may bind the centre too, and which leave the cluster's other bonds whole. So an attack by another of the molecules, on another bond or on a capping group may be faster. Most of that search ran on a quicker network that we taught to copy the potential, which then refined the lowest. All structures are closed shells, so no path by way of radicals, or of the solid's own electrons and holes, was searched.", "structures_and_vibrations": "B3LYP-D4 in PySCF, in a C-PCM continuum of water with SMD's radii (but at least 2 Å for metals), then converged the lowest candidates, followed each saddle downhill to both its ends by relaxations in short steps, and gave the vibrations, by differences of its forces. Its basis is def2-SVP on H to F, and def2-TZVP on heavier atoms without the main groups' f functions, with diffuse functions on N, chalcogens and halogens. Every structure, vibration and energy here is from DFT or beyond. ", "energies": "Final energies are single points by PySCF, in the def2-TZVPD basis with density fitting, in SMD's continuum of water at 25 °C, with SMD18's radii for Br and I and at least 2 Å for each metal. Elements past Kr have def2's scalar-relativistic core potentials, and there is no other relativity, no spin–orbit coupling and no counterpoise correction. The second continuum is C-PCM, with 1.2 times the van der Waals radii (1.32 Å for H, and at least 2.4 Å for metals) and no surface tensions. The values in a vacuum are on the same structures. There most ions with two or more negative charges don't bind their last electrons, which only the basis holds in. CCSD(T) is a composite estimate of its basis limit in a vacuum, with ωB97M-V's solvation energy added: Hartree–Fock in quadruple zeta, MP2's correlation extrapolated from triple and quadruple zeta (both by PySCF), and Psi4's DLPNO-CCSD(T) less its local MP2 in triple zeta, with its normal cut-offs, but for a tight one on pairs and looser ones on triples. The bases are jun-cc-pV(n+d)Z for H, B to F and Al to Cl, cc-pwCVnZ for the d block, and aug-cc-pwCVnZ less its highest diffuse shell for the heavier p block, with core potentials from Cu on. The d block's outer cores and the heavier p block's d shells are correlated, and other cores are frozen. On 14 small reactions of ours, the local approximation was 0.014 eV (0.6% of their mean size) from canonical CCSD(T) on average, and at most 0.04 eV (3%), and bound every complex a little too weakly.", "charges_and_bond_orders": "Charges, Wiberg's bond orders (both in intrinsic atomic orbitals) and frontier levels are ωB97M-V's in SMD. Atoms are numbered by their lines in that point's own structure, and angles are in degrees.", "free_energies": "A free energy adds to each method's energy the zero-point and thermal terms of a rigid rotor and harmonic oscillator, with Grimme's free-rotor entropy for soft modes, at 1 mol/L. Each state is the lowest arrangement that was found for it, with no symmetry number or entropy of conformers, so values are for one bond. Changes of conformer and of hydrogen bonds, the moves of protons away from an intermediate's centre or within the reactants' and products' complexes, and a metal's uptake of water are all taken to be fast.", "barriers_and_rates": "The barrier is the largest rise in free energy along the path, from the separate reactants, their complex, or any intermediate that is reached before that rise's top. B3LYP-D4, with estimated thermal terms, judges which minima off the path are so reached. But where such a minimum seemed deep enough to raise the barrier, and its way in lay within about 30 kJ/mol of that top, ωB97M-V at 25 °C settles it for all methods. Every method's barrier is along the path that is lowest by ωB97M-V, which needn't be its own lowest. Rates are Eyring's, with no tunnelling or recrossing. The continuum is that of pure water at 25 °C at every temperature, which is a rough stand-in for a hot or concentrated bath, and its own entropy is counted in the energy. Bringing molecules together costs a gas's entropy here, so a barrier from the separate reactants probably grows too fast with temperature, by roughly 15 kJ/mol in 100 K, and these rates give no reliable activation energy."}, "known_errors": "These calculations missed their check against measurements, in every method. On 31 measured rates of molecules in water, ωB97M-V's barriers are 13 kJ/mol (17%) off on average, which is over a hundredfold in rate. It orders 49 of 53 clearly different pairs of molecules' rates rightly, but its differences are about as far off as the measured ones are large. Against 19 etch rates of Si, Ge and their compounds, each taken as one site's barrier, it's 27 kJ/mol (30%) off, and orders only 16 of 21 clear pairs rightly, so it doesn't predict selectivities. Its 22 activation energies are 30 kJ/mol (51%) too low on average. No molecule tested an oxidation, fluoride's attack on Si, or any bond of Si or Ge but Si–O, and nothing tested HfO₂, ZrO₂, a low-k film or any III–V compound but AlN. For bonds of Ge, ωB97M-V rightly makes SiGe slower than Si in TMAH, but with a barrier 40 kJ/mol (46%) too high. That of Ge in H₂O₂ is 57 (83%) too high, which wrongly makes it slower than Si there, though it really etches far faster. In our own tests, three new searches in place of the one, with an earlier and less thorough way of following them up, moved 102 barriers by 4 kJ/mol (6%) on average, 13 of them by over 10, and by at most 26. Converging and vibrating the structures again in a triple-zeta basis on every atom moved 21 smaller cases' barriers by 1.2 kJ/mol (1.4%) on average, and by at most 4. The forces leave out the grid's response. Adding it, on a finer grid, moved 34 structures' free energies by 0.3 kJ/mol on average (0.4% of a typical barrier), and by at most 3.", "separate_reactants": {"about": "The zero of every level is the cluster alone at 1 mol/L, and the etchant together with its waters at 13.8 mol/L, which is pure water's 55.3 shared among such clusters, each in the continuum.", "cluster": {"centre": "Ge2", "centre's_charge": 0.67, "centre's_neighbours": [{"atoms": "Ge2–Si3", "group": "SiH₃, which leaves", "length_ang": 2.39, "bond_order": 0.98, "charge": 0.43}, {"atoms": "Ge2–O1", "group": "OH", "length_ang": 1.836, "bond_order": 0.74, "charge": -0.9, "hydrogen_bonds_accepted": 0, "angle_from_the_leaving_atom": 104}, {"atoms": "Ge2–H5", "group": "H", "length_ang": 1.544, "bond_order": 0.93, "charge": -0.11, "angle_from_the_leaving_atom": 114}, {"atoms": "Ge2–H6", "group": "H", "length_ang": 1.544, "bond_order": 0.93, "charge": -0.11, "angle_from_the_leaving_atom": 114}], "highest_filled_eV": -10.157, "lowest_empty_eV": 1.017}, "etchant_with_its_waters": {"molecules": "4 H₂O", "highest_filled_eV": -11.552}}, "mechanism": "direct: no adduct of the new group was found to lie on the path", "lowest_path_found": [{"point": "the reactants' complex", "molecules": "GeSiH₆O + 4 H₂O", "free_energy_at_25_C_kJ_per_mol": {"ωB97M-V": 13.8, "PBE0-D3(BJ)": 8.0, "r²SCAN-D4": 8.7, "LC-ωPBE-D3(BJ)": 12.5, "CCSD(T)": 15.5, "ωB97M-V in C-PCM": 13.5}, "energy_without_thermal_terms_by_ωB97M-V_kJ_per_mol": -28.9, "centre": "Ge2", "centre's_charge": 0.66, "centre's_neighbours": [{"atoms": "Ge2–Si3", "group": "SiH₃, which leaves", "length_ang": 2.397, "bond_order": 0.97, "charge": 0.4}, {"atoms": "Ge2–O1", "group": "OH", "length_ang": 1.833, "bond_order": 0.73, "charge": -0.86, "hydrogen_bonds_accepted": 1, "angle_from_the_leaving_atom": 109}, {"atoms": "Ge2–H9", "group": "H", "length_ang": 1.539, "bond_order": 0.95, "charge": -0.09, "angle_from_the_leaving_atom": 113}, {"atoms": "Ge2–H10", "group": "H", "length_ang": 1.544, "bond_order": 0.94, "charge": -0.1, "angle_from_the_leaving_atom": 113}]}, {"point": "saddle 1", "what": "Between the two ends of its descents, Ge2–O7 forms, Ge2–Si3 breaks and H20 moves from O7 to O4.", "unstable_mode_per_cm": "60i", "that_mode_mostly_changes": ["Ge2–Si3"], "free_energy_at_25_C_kJ_per_mol": {"ωB97M-V": 168.4, "PBE0-D3(BJ)": 162.2, "r²SCAN-D4": 160.2, "LC-ωPBE-D3(BJ)": 179.2, "CCSD(T)": 182.3, "ωB97M-V in C-PCM": 177.4}, "energy_without_thermal_terms_by_ωB97M-V_kJ_per_mol": 130.5, "centre": "Ge2", "centre's_charge": 1.14, "centre's_neighbours": [{"atoms": "Ge2–Si3", "group": "SiH₃, which leaves", "length_ang": 3.479, "bond_order": 0.13, "charge": -0.29}, {"atoms": "Ge2–O1", "group": "OH", "length_ang": 1.822, "bond_order": 0.7, "charge": -0.86, "hydrogen_bonds_accepted": 1, "angle_from_the_leaving_atom": 71}, {"atoms": "Ge2–O7", "group": "OH", "length_ang": 1.844, "bond_order": 0.69, "charge": -0.81, "hydrogen_bonds_accepted": 1, "angle_from_the_leaving_atom": 171}, {"atoms": "Ge2–H9", "group": "H", "length_ang": 1.526, "bond_order": 0.91, "charge": -0.1, "angle_from_the_leaving_atom": 80}, {"atoms": "Ge2–H10", "group": "H", "length_ang": 1.528, "bond_order": 0.91, "charge": -0.09, "angle_from_the_leaving_atom": 80}], "other_changing_bonds": [{"atoms": "O4–H20", "length_ang": 1.032, "bond_order": 0.64}, {"atoms": "O7–H20", "length_ang": 1.523, "bond_order": 0.19}]}, {"point": "intermediate 1", "what": "an intermediate with the bond broken and a new group on the centre", "molecules": "GeH₄O₂ + SiH₃⁻ + H₃O⁺ + 2 H₂O", "free_energy_at_25_C_kJ_per_mol": {"ωB97M-V": 151.4, "PBE0-D3(BJ)": 142.1, "r²SCAN-D4": 138.6, "LC-ωPBE-D3(BJ)": 161.6, "CCSD(T)": 164.0, "ωB97M-V in C-PCM": 162.9}, "energy_without_thermal_terms_by_ωB97M-V_kJ_per_mol": 114.4, "centre": "Ge2", "centre's_charge": 1.17, "centre's_neighbours": [{"atoms": "Ge2–Si3", "group": "SiH₃, which leaves", "length_ang": 4.32, "bond_order": 0, "charge": -0.25}, {"atoms": "Ge2–O1", "group": "OH", "length_ang": 1.823, "bond_order": 0.72, "charge": -0.84, "hydrogen_bonds_accepted": 1, "angle_from_the_leaving_atom": 93}, {"atoms": "Ge2–O5", "group": "OH", "length_ang": 1.812, "bond_order": 0.74, "charge": -0.83, "hydrogen_bonds_accepted": 1, "angle_from_the_leaving_atom": 44}, {"atoms": "Ge2–H9", "group": "H", "length_ang": 1.524, "bond_order": 0.94, "charge": -0.09, "angle_from_the_leaving_atom": 149}, {"atoms": "Ge2–H10", "group": "H", "length_ang": 1.528, "bond_order": 0.92, "charge": -0.09, "angle_from_the_leaving_atom": 76}]}, {"point": "saddle 2", "what": "Between the two ends of its descents, H18 moves from O6 to Si3 and H19 moves from O7 to O6.", "unstable_mode_per_cm": "819i", "that_mode_mostly_changes": ["O7–H19", "O6–H19"], "free_energy_at_25_C_kJ_per_mol": {"ωB97M-V": 148.6, "PBE0-D3(BJ)": 136.8, "r²SCAN-D4": 130.8, "LC-ωPBE-D3(BJ)": 155.4, "CCSD(T)": 161.6, "ωB97M-V in C-PCM": 157.8}, "energy_without_thermal_terms_by_ωB97M-V_kJ_per_mol": 122.1, "note": "By ωB97M-V, with the thermal terms, it lies under a neighbouring minimum, and so is no barrier from that side.", "centre": "Ge2", "centre's_charge": 1.18, "centre's_neighbours": [{"atoms": "Ge2–Si3", "group": "SiH₃, which leaves", "length_ang": 4.269, "bond_order": 0, "charge": -0.16}, {"atoms": "Ge2–O1", "group": "OH", "length_ang": 1.816, "bond_order": 0.74, "charge": -0.84, "hydrogen_bonds_accepted": 1, "angle_from_the_leaving_atom": 97}, {"atoms": "Ge2–O6", "group": "OH", "length_ang": 1.828, "bond_order": 0.7, "charge": -0.78, "hydrogen_bonds_accepted": 1, "angle_from_the_leaving_atom": 41}, {"atoms": "Ge2–H9", "group": "H", "length_ang": 1.523, "bond_order": 0.94, "charge": -0.08, "angle_from_the_leaving_atom": 146}, {"atoms": "Ge2–H10", "group": "H", "length_ang": 1.526, "bond_order": 0.93, "charge": -0.08, "angle_from_the_leaving_atom": 73}], "other_changing_bonds": [{"atoms": "Si3–H18", "length_ang": 2.043, "bond_order": 0.34}, {"atoms": "O6–H18", "length_ang": 1.093, "bond_order": 0.56}, {"atoms": "O6–H19", "length_ang": 1.212, "bond_order": 0.42}, {"atoms": "O7–H19", "length_ang": 1.209, "bond_order": 0.42}]}, {"point": "the products' complex", "molecules": "GeH₄O₂ + SiH₄ + 3 H₂O", "free_energy_at_25_C_kJ_per_mol": {"ωB97M-V": -8.0, "PBE0-D3(BJ)": 3.7, "r²SCAN-D4": -5.9, "LC-ωPBE-D3(BJ)": -3.0, "CCSD(T)": -1.5, "ωB97M-V in C-PCM": -2.8}, "energy_without_thermal_terms_by_ωB97M-V_kJ_per_mol": -42.1, "centre": "Ge2", "centre's_charge": 1.18, "centre's_neighbours": [{"atoms": "Ge2–Si3", "group": "SiH₄, which leaves", "length_ang": 4.533, "bond_order": 0, "charge": 0.57}, {"atoms": "Ge2–O1", "group": "OH", "length_ang": 1.824, "bond_order": 0.71, "charge": -0.84, "hydrogen_bonds_accepted": 1}, {"atoms": "Ge2–O4", "group": "OH", "length_ang": 1.793, "bond_order": 0.8, "charge": -0.9, "hydrogen_bonds_accepted": 0}, {"atoms": "Ge2–H9", "group": "H", "length_ang": 1.529, "bond_order": 0.92, "charge": -0.11}, {"atoms": "Ge2–H10", "group": "H", "length_ang": 1.53, "bond_order": 0.92, "charge": -0.1}], "imaginary_modes_counted_as_real_per_cm": ["7i"]}], "barrier": {"at_25_C_kJ_per_mol": {"ωB97M-V": 168.4, "PBE0-D3(BJ)": 162.2, "r²SCAN-D4": 160.2, "LC-ωPBE-D3(BJ)": 179.2, "CCSD(T)": 182.3, "ωB97M-V in C-PCM": 177.4}, "range_over_the_methods_kJ_per_mol": 22.1, "that_range_as_percent_of_ωB97M-V's_barrier": 13, "by_ωB97M-V_it_runs": "from the separate reactants to saddle 1", "its_parts_by_ωB97M-V_kJ_per_mol": {"energy_in_a_vacuum": 215.3, "the_continuum": -84.7, "zero_point_energy": -1.1, "thermal_enthalpy": -0.3, "minus_T_times_entropy": 39.2}, "the_same_rise_by_the_structures'_B3LYP-D4_kJ_per_mol": 176.0}, "rates": [{"celsius": 25, "barrier_by_ωB97M-V_kJ_per_mol": 168.4, "log10_of_the_rate_per_second_in_pure_water": {"ωB97M-V": -16.7, "PBE0-D3(BJ)": -15.6, "r²SCAN-D4": -15.3, "LC-ωPBE-D3(BJ)": -18.6, "CCSD(T)": -19.1, "ωB97M-V in C-PCM": -18.3}}, {"celsius": 80, "barrier_by_ωB97M-V_kJ_per_mol": 176.6, "log10_of_the_rate_per_second_in_pure_water": {"ωB97M-V": -13.3, "PBE0-D3(BJ)": -12.3, "r²SCAN-D4": -12.0, "LC-ωPBE-D3(BJ)": -14.9, "CCSD(T)": -15.3, "ωB97M-V in C-PCM": -14.6}}, {"celsius": 160, "barrier_by_ωB97M-V_kJ_per_mol": 188.9, "log10_of_the_rate_per_second_in_pure_water": {"ωB97M-V": -9.8, "PBE0-D3(BJ)": -9.1, "r²SCAN-D4": -8.8, "LC-ωPBE-D3(BJ)": -11.1, "CCSD(T)": -11.5, "ωB97M-V in C-PCM": -10.9}}], "another_path": {"mechanism": "direct: no adduct of the new group was found to lie on the path", "points": ["the reactants' complex", {"point": "saddle 3", "what": "Between the two ends of its descents, Ge2–O4 forms and Ge2–Si3 breaks.", "unstable_mode_per_cm": "52i", "that_mode_mostly_changes": ["Ge2–Si3"], "free_energy_at_25_C_kJ_per_mol": {"ωB97M-V": 171.2, "PBE0-D3(BJ)": 166.3, "r²SCAN-D4": 163.7, "LC-ωPBE-D3(BJ)": 182.5, "CCSD(T)": 183.7, "ωB97M-V in C-PCM": 182.4}, "energy_without_thermal_terms_by_ωB97M-V_kJ_per_mol": 135.4, "centre": "Ge2", "centre's_charge": 1.17, "centre's_neighbours": [{"atoms": "Ge2–Si3", "group": "SiH₃, which leaves", "length_ang": 3.77, "bond_order": 0.07, "charge": -0.28}, {"atoms": "Ge2–O1", "group": "OH", "length_ang": 1.802, "bond_order": 0.75, "charge": -0.86, "hydrogen_bonds_accepted": 1, "angle_from_the_leaving_atom": 61}, {"atoms": "Ge2–O4", "group": "OH₂", "length_ang": 1.879, "bond_order": 0.61, "charge": -0.69, "hydrogen_bonds_accepted": 0, "angle_from_the_leaving_atom": 161}, {"atoms": "Ge2–H9", "group": "H", "length_ang": 1.525, "bond_order": 0.92, "charge": -0.08, "angle_from_the_leaving_atom": 86}, {"atoms": "Ge2–H10", "group": "H", "length_ang": 1.524, "bond_order": 0.92, "charge": -0.08, "angle_from_the_leaving_atom": 86}]}, {"point": "intermediate 2", "what": "an intermediate with the bond broken and a new group on the centre", "molecules": "GeH₅O₂⁺ + SiH₃⁻ + 3 H₂O", "free_energy_at_25_C_kJ_per_mol": {"ωB97M-V": 155.4, "PBE0-D3(BJ)": 148.0, "r²SCAN-D4": 145.4, "LC-ωPBE-D3(BJ)": 166.5, "CCSD(T)": 168.7, "ωB97M-V in C-PCM": 168.9}, "energy_without_thermal_terms_by_ωB97M-V_kJ_per_mol": 118.7, "centre": "Ge2", "centre's_charge": 1.17, "centre's_neighbours": [{"atoms": "Ge2–Si3", "group": "SiH₃, which leaves", "length_ang": 4.169, "bond_order": 0, "charge": -0.25}, {"atoms": "Ge2–O1", "group": "OH₂", "length_ang": 1.888, "bond_order": 0.58, "charge": -0.7, "hydrogen_bonds_accepted": 0, "angle_from_the_leaving_atom": 89}, {"atoms": "Ge2–O5", "group": "OH", "length_ang": 1.784, "bond_order": 0.82, "charge": -0.85, "hydrogen_bonds_accepted": 1, "angle_from_the_leaving_atom": 48}, {"atoms": "Ge2–H9", "group": "H", "length_ang": 1.523, "bond_order": 0.93, "charge": -0.07, "angle_from_the_leaving_atom": 74}, {"atoms": "Ge2–H10", "group": "H", "length_ang": 1.52, "bond_order": 0.94, "charge": -0.06, "angle_from_the_leaving_atom": 156}]}, {"point": "saddle 4", "what": "Between the two ends of its descents, H15 moves from O1 to O7 and H20 moves from O7 to Si3.", "unstable_mode_per_cm": "623i", "that_mode_mostly_changes": ["O7–H15", "O1–H15"], "free_energy_at_25_C_kJ_per_mol": {"ωB97M-V": 153.4, "PBE0-D3(BJ)": 143.2, "r²SCAN-D4": 138.9, "LC-ωPBE-D3(BJ)": 161.1, "CCSD(T)": 169.0, "ωB97M-V in C-PCM": 165.0}, "energy_without_thermal_terms_by_ωB97M-V_kJ_per_mol": 123.4, "note": "By ωB97M-V, with the thermal terms, it lies under a neighbouring minimum, and so is no barrier from that side.", "centre": "Ge2", "centre's_charge": 1.18, "centre's_neighbours": [{"atoms": "Ge2–Si3", "group": "SiH₃, which leaves", "length_ang": 4.299, "bond_order": 0, "charge": -0.21}, {"atoms": "Ge2–O1", "group": "OH₂", "length_ang": 1.85, "bond_order": 0.65, "charge": -0.75, "hydrogen_bonds_accepted": 0, "angle_from_the_leaving_atom": 81}, {"atoms": "Ge2–O5", "group": "OH", "length_ang": 1.803, "bond_order": 0.77, "charge": -0.83, "hydrogen_bonds_accepted": 1, "angle_from_the_leaving_atom": 58}, {"atoms": "Ge2–H9", "group": "H", "length_ang": 1.523, "bond_order": 0.93, "charge": -0.07, "angle_from_the_leaving_atom": 68}, {"atoms": "Ge2–H10", "group": "H", "length_ang": 1.521, "bond_order": 0.94, "charge": -0.07, "angle_from_the_leaving_atom": 164}], "other_changing_bonds": [{"atoms": "O1–H15", "length_ang": 1.176, "bond_order": 0.45}, {"atoms": "Si3–H20", "length_ang": 2.153, "bond_order": 0.27}, {"atoms": "O7–H15", "length_ang": 1.243, "bond_order": 0.39}, {"atoms": "O7–H20", "length_ang": 1.055, "bond_order": 0.61}]}, "the products' complex"], "barrier_at_25_C_kJ_per_mol": {"ωB97M-V": 171.2, "PBE0-D3(BJ)": 166.3, "r²SCAN-D4": 163.7, "LC-ωPBE-D3(BJ)": 182.5, "CCSD(T)": 183.7, "ωB97M-V in C-PCM": 182.4}}, "net_reaction": {"about": "That bond's reaction with the neutral reagent, between separate molecules in the continuum with no explicit water, each at 1 mol/L but for water, which is pure. Against eight measured equilibria, ωB97M-V's net reactions are 28 kJ/mol (109%) too favourable for the four in which HF replaces a borate's OH, and 6 (47%) off on average for the rest.", "smiles": "O + [OH][GeH2][SiH3] >> [OH][GeH2][OH] + [SiH4]", "free_energy_at_25_C_kJ_per_mol": {"ωB97M-V": -36.8, "PBE0-D3(BJ)": -22.3, "r²SCAN-D4": -33.7, "LC-ωPBE-D3(BJ)": -29.0, "CCSD(T)": -31.3, "ωB97M-V in C-PCM": -36.5}, "energy_without_thermal_terms_by_ωB97M-V_kJ_per_mol": -22.5}, "other_saddles_or_held_points": {"about": "These are the structures' own B3LYP-D4 energies, with no thermal terms, above the reactants' complex. None is on the paths above.", "list": [{"between": ["an adduct", "a side reaction's product"], "is_a_saddle": true, "energy_kJ_per_mol": 86.1, "changing_bonds_ang": ["O–Ge 2.25", "O–H 1.06", "O–H 1.33", "O–H 1.46", "O–H 1.12"]}, {"between": ["the reactants' complex", "an adduct"], "is_a_saddle": true, "energy_kJ_per_mol": 86.1, "changing_bonds_ang": ["O–H 1.06", "Ge–O 2.25", "O–H 1.12", "O–H 1.46", "O–H 1.34"]}, {"between": ["the reactants' complex", "a side reaction's product"], "is_a_saddle": true, "energy_kJ_per_mol": 94.8, "changing_bonds_ang": ["O–Ge 2.07", "O–H 1.52", "Ge–O 2.06", "O–H 1.54", "O–H 1.41", "O–H 1.04", "O–H 1.08", "O–H 1.07", "O–H 1.44", "O–H 1.03"]}, {"between": ["intermediate 1", "an adduct"], "is_a_saddle": true, "energy_kJ_per_mol": 165.9, "changing_bonds_ang": ["Ge–Si 3.33"]}, {"between": ["the reactants' complex", "the products' complex"], "is_a_saddle": true, "energy_kJ_per_mol": 189.7, "changing_bonds_ang": ["Ge–Si 2.87", "Si–H 2.48", "O–H 1.44", "O–H 1.06"]}]}, "starts_in_the_search": 8232, "series": ["Ge–SiH₃, with H or OH on the centre, in which what changes is the number of OH groups on the centre", "MH₂(OH)–M′H₃, in which what changes is the elements M and M′", "GeH₂(OH)–SiH₃ with each etchant"], "structures_ang": {"the separate cluster": ["O 0.934 -1.454 -1.025", "Ge 0.444 0.295 -0.756", "Si -0.856 0.219 1.249", "H 1.469 -1.551 -1.828", "H -0.347 0.748 -2.002", "H 1.740 1.126 -0.638", "H -2.026 -0.675 1.054", "H -1.332 1.587 1.578", "H -0.026 -0.295 2.367"], "the reactants' complex": ["O 1.463 -1.111 -0.776", "Ge 2.269 -0.468 0.740", "Si 0.812 1.104 1.813", "O -2.641 -0.471 0.314", "O -1.772 1.619 -1.212", "O 0.577 0.874 -2.374", "O -0.834 -2.458 -0.187", "H 0.449 0.509 -3.263", "H 3.561 0.167 0.197", "H 2.601 -1.689 1.625", "H 1.483 1.652 3.020", "H -0.448 0.435 2.223", "H 0.494 2.220 0.887", "H -2.545 -0.199 1.240", "H 0.921 0.117 -1.827", "H -1.555 2.387 -0.663", "H -1.504 -1.759 0.031", "H -0.738 -2.979 0.624", "H -0.915 1.365 -1.644", "H 0.643 -1.623 -0.554", "H -2.324 0.309 -0.211"], "saddle 1": ["O -0.606 1.524 -0.056", "Ge 1.120 1.024 0.243", "Si 0.880 2.428 -2.932", "O -0.856 -1.553 2.003", "O -2.385 -0.459 0.288", "O 0.196 -3.718 1.034", "O 0.945 0.250 1.907", "H -0.548 1.912 -0.970", "H 1.558 -0.159 -0.617", "H 2.052 2.222 0.415", "H 0.911 3.871 -3.429", "H 0.483 1.777 -4.255", "H 2.382 2.164 -3.040", "H -1.546 -1.174 1.331", "H -0.464 -2.405 1.609", "H -3.204 -0.096 0.662", "H -1.799 0.328 0.104", "H -0.453 -4.428 0.896", "H 0.583 -3.561 0.157", "H -0.105 -0.847 2.027", "H 0.857 0.901 2.623"], "intermediate 1": ["O -0.669 -2.540 0.233", "Ge -1.110 -1.569 1.712", "Si -2.010 1.984 -0.575", "O 1.583 1.944 -1.468", "O -0.388 0.081 1.508", "O 1.904 0.202 0.420", "O 1.871 -2.133 -0.630", "H -1.282 -2.386 -0.505", "H -0.347 -2.233 2.851", "H -2.632 -1.448 1.787", "H -2.728 3.294 -0.271", "H -3.033 1.417 -1.552", "H -1.069 2.558 -1.645", "H 0.628 2.164 -1.493", "H 2.030 2.788 -1.295", "H 0.988 0.174 0.909", "H -0.961 0.686 0.903", "H 1.812 0.897 -0.322", "H 1.987 -0.722 -0.023", "H 2.468 -2.774 -0.211", "H 0.957 -2.384 -0.334"], "saddle 2": ["O -0.777 -0.567 -2.458", "Ge 0.680 -1.499 -1.908", "Si -0.396 -1.832 2.209", "O -0.563 2.131 -2.007", "O -0.115 1.882 2.333", "O 1.178 -0.797 -0.295", "O 1.120 1.608 -0.026", "H -1.601 -0.898 -2.063", "H 1.778 -1.138 -2.900", "H 0.309 -2.959 -1.664", "H -0.871 -0.694 3.113", "H 0.221 -2.706 3.286", "H -1.729 -2.543 2.058", "H -0.687 1.182 -2.259", "H -0.171 2.554 -2.787", "H -0.407 0.984 2.584", "H -0.930 2.408 2.304", "H 0.640 -1.209 0.562", "H 1.171 0.408 -0.167", "H 0.643 1.765 0.840", "H 0.505 1.919 -0.755"], "the products' complex": ["O 1.456 -1.350 -0.730", "Ge -0.047 -1.604 -1.732", "Si 1.187 2.564 -0.445", "O -0.888 -0.030 -1.909", "O 1.146 -0.948 1.941", "O -1.562 -1.303 2.098", "O -2.359 0.604 0.308", "H 2.094 -0.756 -1.158", "H -0.862 -2.588 -0.891", "H 0.368 -2.011 -3.146", "H 0.063 3.076 -1.266", "H 1.988 3.711 0.054", "H 0.658 1.801 0.710", "H -1.404 0.218 -1.099", "H 2.054 1.688 -1.269", "H 1.300 -1.055 0.968", "H 1.296 -0.006 2.111", "H -1.746 -2.177 1.721", "H -0.574 -1.217 2.071", "H -2.092 -0.070 0.984", "H -2.074 1.454 0.678"], "saddle 3": ["O -0.335 -0.052 -0.860", "Ge -0.781 -0.188 0.880", "Si -3.019 -1.799 -1.690", "O 0.643 0.763 1.652", "O 2.195 -0.931 -1.396", "O 0.609 3.310 1.288", "O 2.927 -0.103 1.048", "H -1.075 -0.556 -1.329", "H -0.597 -1.592 1.446", "H -1.999 0.645 1.261", "H -4.392 -1.309 -1.238", "H -3.168 -3.246 -1.228", "H -3.373 -2.029 -3.157", "H 1.605 0.401 1.440", "H 0.626 1.776 1.504", "H 2.564 -0.404 -2.122", "H 1.259 -0.619 -1.296", "H -0.148 3.725 1.733", "H 0.497 3.530 0.349", "H 3.188 -0.868 1.586", "H 2.772 -0.455 0.127"], "intermediate 2": ["O -0.229 1.697 0.499", "Ge 1.034 0.766 1.549", "Si -0.876 -2.800 0.540", "O 0.565 2.211 -1.845", "O 1.553 -0.626 0.562", "O 2.176 0.069 -2.016", "O -2.500 0.525 0.330", "H 1.844 -0.619 -2.613", "H 0.211 0.367 2.767", "H 2.195 1.743 1.655", "H -1.219 -3.695 1.724", "H -1.095 -3.831 -0.561", "H -2.262 -2.149 0.426", "H 0.089 1.951 -0.463", "H -1.149 1.240 0.435", "H 1.194 1.456 -2.013", "H 1.978 -0.263 -1.103", "H -3.082 0.743 1.076", "H 1.100 3.019 -1.893", "H -2.364 -0.445 0.389", "H 0.835 -1.360 0.553"], "saddle 4": ["O -0.070 0.887 -1.487", "Ge 0.418 1.908 -0.023", "Si -2.294 -0.786 1.945", "O 1.934 -0.546 -2.320", "O 0.973 0.748 1.241", "O 2.647 -1.187 0.214", "O -2.047 -0.482 -1.236", "H 2.087 -0.506 0.658", "H -0.873 2.603 0.390", "H 1.650 2.692 -0.449", "H -2.422 -2.128 2.650", "H -3.311 -0.008 2.766", "H -1.049 -0.306 2.702", "H 0.686 0.321 -1.868", "H -1.039 0.230 -1.380", "H 1.668 -1.345 -2.801", "H 3.558 -0.969 0.463", "H -2.831 0.002 -1.551", "H 2.274 -0.862 -1.441", "H -2.183 -0.603 -0.197", "H 0.225 0.337 1.724"]}, "run_times": ["search by a learned potential (OrbMol-v2) plus a model of solvation, 2 runs (12 to 21 atoms): 287 to 1,151 s each on 16 vCPUs (AMD EPYC, Intel Xeon).", "convergence of saddles, with the descents to their ends, by B3LYP-D4 in C-PCM water, in PySCF, 12 runs (21 atoms): 113 to 823 s each on 8 vCPUs (AMD EPYC, Intel Xeon).", "relaxation of the lowest candidates by B3LYP-D4 in C-PCM water, in PySCF, 4 runs (21 atoms): 258 to 349 s each on 8 vCPUs (AMD EPYC).", "vibrations by B3LYP-D4 in C-PCM water, in PySCF, 8 runs (21 atoms): 294 to 413 s each on 16 vCPUs (AMD EPYC).", "search by a learned potential (OrbMol-v2) plus a model of solvation, 4 runs (3 to 9 atoms): 10 to 135 s each on 4 vCPUs (AMD EPYC).", "relaxation of the lowest candidates by B3LYP-D4 in C-PCM water, in PySCF, 5 runs (3 to 12 atoms): 15 to 133 s each on 4 vCPUs (AMD EPYC).", "vibrations by B3LYP-D4 in C-PCM water, in PySCF, 5 runs (3 to 12 atoms): 7 to 235 s each on 4 vCPUs (AMD EPYC, Intel Xeon).", "def2-TZVPD single points in PySCF, in four functionals in SMD water, and in ωB97M-V also in C-PCM and a vacuum, 13 runs (3 to 21 atoms): 18 to 519 s each on 4 vCPUs (AMD EPYC)."]}